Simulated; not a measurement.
{"step": "BBB* → B2* + B*", "face": "Ru(0001)", "about": "Part of a survey of atoms and small clusters of C, B, Si and P, some with N or O, which a precursor or co-reactant might leave in the thermal atomic layer deposition of Ru on itself. The slab was cut from the crystal at rev-vdW-DF2's lattice (a = 2.711, c = 4.276 Å), and is 6.4 Å thick, with its lowest 50% of atoms held. In rev-vdW-DF2's tests of this slab with Cl, CO and an adatom, a finer k-mesh than the energies' moved an energy of adsorption by up to 0.01 eV (0.5%), a wider cell (where the site was the same) by 0.01 eV (0.6%), and more held layers by 0.07 eV (3.3%), where the percentages are of those energies' mean size.", "method": "Plane-wave PAW DFT in our DFT code. rev-vdW-DF2 made the structures and vibrations, from starts that learned potentials proposed, and r²SCAN+rVV10, optB88-vdW and RPBE are single points on those structures. optB88-vdW is close kin to rev-vdW-DF2, so their agreement shows little, and RPBE has no dispersion, so it binds large fragments too weakly. A star marks what is adsorbed. Each fragment is alone in its cell on a clean face, where a film that grows is crowded and rough. Energies are electronic, with no zero-point energy unless they say so. The slab is Ru64, with its lowest 32 atoms held, in a cell of 1.02 nm² by 20 Å, with a dipole correction. Its k-mesh is 2×2 shifted for structures and 3×3 shifted for energies, which are extrapolated from a Gaussian smearing of 0.2 eV. Each energy had a search for lower electronic states. rev-vdW-DF2's also tested for a magnet, and the other methods have spin only where it found one. Wavenumbers are with the slab held still, so by the reduced mass the stretch of a bond to one of its atoms is too low, by up to about half where that atom is much the lighter. Reactants and products are each at their lowest found, and apart, from runs that aren't among those timed here. Atoms count as bonded within 1.22 times the sum of their covalent radii plus 0.1 Å, and hollows of different stacking aren't told apart.", "search": "The learned potential PET-MAD began 18 scans and 40 guesses with the bonds half made, and refined the lowest, which it also tried at 24 other places. Another learned potential climbed from 32 copies of the lowest tops. DFT tried 1 of the lowest paths, and a lower one may exist. Moves between sites and conformers are taken to be faster than the step. One calculator jumped between all these structures, which is the likely cause of any warning on its trajectory's energy.", "known_errors": ["Against 15 barriers of small molecules on Ru, Rh, Ir and NiAl, derived from measurements (three are those of functionals that match molecular beams, one of them RPBE), the mean absolute error was 0.41 eV (46% of the mean size) in rev-vdW-DF2, 0.50 (55%) in r²SCAN+rVV10, 0.35 (39%) in optB88-vdW and 0.16 (18%) in RPBE. On average rev-vdW-DF2 put the 7 from the gas 0.56 eV (77%) too low, the 5 splittings on the surface 0.29 eV (31%) too low and the 3 recombinations 0.28 eV (22%) too high. In rev-vdW-DF2, 29 differences between them of over 0.2 eV (0.87 on average) were 58% off, and 86% had the right sign. So rev-vdW-DF2 missed our pass mark (0.2 eV and 25%, with differences under 50% off and 85% right in sign). RPBE met it. Trends between faces are barely tested. No measured case had a halogen, a precursor or a large ligand, or was on Mo or a silicide.", "No measured case had B, Si, P, a bare cluster or a C–C scission, and the error in an energy of formation grows with each atom.", "A random 162 steps were searched again on PET-MAD alone, about three times as hard and from another seed. In rev-vdW-DF2 its top was over 0.1 eV lower (about 14% of a typical barrier) in 24, and that much higher in 11. Only 10 of the lower ones were converged saddles that lead to the products, and those were at most 0.5 eV lower.", "As a test of the program alone, VASP made r²SCAN+rVV10 single points on the same structures for 1099 steps of smaller fragments without spin. Its barriers differed from our DFT code's by a mean 0.004 eV (0.6% of their mean size), and by at most 0.03."], "outcome": "The top is a saddle that was converged on DFT's forces, with a negative curvature along its mode. DFT relaxations from its two sides gave the structures before and after it. Those could stop at 0.05 eV/Å, so either may be a shelf and no true minimum.", "top_above_the_reactants_eV": {"rev-vdW-DF2": 0.82, "r²SCAN+rVV10": 0.87, "optB88-vdW": 0.81, "RPBE": 0.83, "range": "0.06 eV, 7% of their mean size (0.06 eV without RPBE)"}, "reaction_energy_eV": {"rev-vdW-DF2": 0.38, "r²SCAN+rVV10": 0.36, "optB88-vdW": 0.34, "RPBE": 0.41, "range": "0.07 eV, 19% of their mean size (0.04 eV without RPBE)", "signs": "agree"}, "rates": {"about": "By transition-state theory, at kT/h over the highest in free energy of the top and the two sides, with no tunnelling, diffusion or count of equivalent paths. Where two fragments meet, a constant is per site, and is to be multiplied by both coverages. The adsorbate's atoms vibrate harmonically on a rigid slab, with imaginary modes and those under 50 cm⁻¹ raised to that, which understates the entropy of what is loosely bound.", "°C": [200, 300, 400], "forward": {"rev-vdW-DF2_zero_point_change_to_the_top_eV": -0.04, "rev-vdW-DF2_prefactor_over_the_top_at_300_°C_per_s": "9.0e+12", "log10_rate_constant_per_s": {"rev-vdW-DF2": [4.5, 6.1, 7.1], "r²SCAN+rVV10": [4.0, 5.6, 6.7], "optB88-vdW": [4.6, 6.1, 7.2], "RPBE": [4.5, 6.0, 7.1], "range": [0.6, 0.5, 0.5], "range_without_RPBE": [0.6, 0.5, 0.5]}}, "backward": {"rev-vdW-DF2_zero_point_change_to_the_top_eV": -0.02, "rev-vdW-DF2_prefactor_over_the_top_at_300_°C_per_s": "7.9e+12", "log10_rate_constant_per_s": {"rev-vdW-DF2": [8.3, 9.2, 9.7], "r²SCAN+rVV10": [7.6, 8.6, 9.3], "optB88-vdW": [8.0, 8.9, 9.5], "RPBE": [8.7, 9.4, 10.0], "range": [1.1, 0.8, 0.7], "range_without_RPBE": [0.7, 0.6, 0.4]}}}, "in_rev-vdW-DF2": {"apart": {"BBB*": "B to 3 Ru (×3)", "B*": "B to 3 Ru", "B2*": "B to 3 Ru (×2)"}, "along_the_path": {"before": {"eV_against_the_top_on_the_structures_mesh": -0.48, "parting_B2–B3_Å": 1.68, "bonded": "B to 3 Ru (×3)"}, "top": {"eV_against_the_top_on_the_structures_mesh": 0.0, "parting_B2–B3_Å": 2.13, "bonded": "B to 3 Ru (×3)"}, "after": {"eV_against_the_top_on_the_structures_mesh": -0.27, "parting_B2–B3_Å": 2.81, "bonded": "B to 3 Ru (×3)"}}, "at_the_top": {"bonds_to_the_slab_Å": {"B1–Ru(s)": [2.04, 2.12, 2.14], "B2–Ru(s)": [2.04, 2.14, 2.19], "B3–Ru(s)": [1.95, 1.99, 2.43]}, "own_bonds_Å": {"B1–B2": 1.67, "B2–B3": 2.13}, "bader_charge_e": -0.04, "bader_charges_e": {"B1": -0.06, "B2": -0.06, "B3": 0.08}, "work_function_eV": {"clean": 5.3, "with_it": 5.37}, "d_band_centre_of_the_bonded_atoms_when_clean_eV": -1.46, "largest_move_of_a_slab_atom_Å": 0.17, "wavenumbers_cm-1": "252i 311 372 387 482 523 584 606 877", "structure_Å": "B1 0.00 0.00 1.43; B2 -0.07 1.67 1.40; B3 -1.31 3.39 1.32; Ru(s) 0.02 -1.56 0.11; Ru(s) -1.49 0.75 0.09; Ru(s) 1.46 0.78 0.10; Ru(s) 0.13 3.17 0.03; Ru(s) -2.82 3.10 0.06; Ru(s) -1.35 5.48 0.08"}}, "run_times": ["a search for a fragment's poses with the learned potential PET-MAD (67 atoms): 210 s on 16 vCPUs (AMD EPYC).", "a search for a step's saddles with the learned potential PET-MAD (67 atoms): 474 s on 16 vCPUs (Intel Xeon).", "rev-vdW-DF2 search for a saddle and its ends in our DFT code, with the learned potential PET-MAD choosing the steps (67 atoms): 202 s on 16 vCPUs (AMD EPYC).", "rev-vdW-DF2 relaxation of a slab in our DFT code (64 atoms): 29 s on 16 vCPUs (AMD EPYC).", "rev-vdW-DF2 single point on a slab in our DFT code, with a search for lower electronic states, 3 runs (64 to 67 atoms): 18 to 251 s each on 16 vCPUs (AMD EPYC).", "r²SCAN+rVV10 single point on a slab in our DFT code, with a search for lower electronic states, 2 runs (64 to 67 atoms): 89 to 102 s each on 16 vCPUs (AMD EPYC).", "optB88-vdW single point on a slab in our DFT code, with a search for lower electronic states, 2 runs (64 to 67 atoms): 27 to 168 s each on 16 vCPUs (AMD EPYC, Intel Xeon).", "RPBE single point on a slab in our DFT code, with a search for lower electronic states, 2 runs (64 to 67 atoms): 27 to 29 s each on 16 vCPUs (AMD EPYC).", "searches for saddles and their ends with a learned potential, and not DFT (67 atoms): 16 s on one shared H100.", "rev-vdW-DF2 force constants of an adsorbate by finite differences in our DFT code (67 atoms): 930 s on 16 vCPUs (Intel Xeon)."]}